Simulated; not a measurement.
{"series": "Responses to fields and strains: Al0.75Sc0.25N with 3 X on cation sites and 1 cation vacancy, in a cell of 48 formula units, as a film at -3% strain", "what_changes": "the element X", "about": "These values are gathered from the members' own records, and the series may have further members that aren't given here. A pair of members is compared in the methods that have both. The methods disagree on it if two put it in opposite orders, each by more than any stated margin, and it's otherwise too close to tell if one is within that margin. Signs are counted likewise. A percentage is null where the mean size is within the margin. Agreement between methods doesn't show that they're right.", "quantities": [{"quantity": "the wurtzite phase's static permittivity along c", "methods_and_checks": ["DFT, for one domain at 0 K, from structures that the learned potential PET-MAD proposed. Each functional has its own relaxations. Against measurements, the static permittivity of stress-free cells in r²SCAN+rVV10 had errors of −35 to +15% (9 values) in AlN and its alloys."], "members": [{"member": "Hf", "r²SCAN+rVV10": 13.02, "r²SCAN": 13.07, "PBEsol": 13.88, "LDA": 13.66}, {"member": "Zr", "r²SCAN+rVV10": 13.16, "r²SCAN": 13.2, "PBEsol": 14.03, "LDA": 13.78}, {"member": "Si", "r²SCAN+rVV10": 11.31, "r²SCAN": 11.3, "PBEsol": 12.0, "LDA": 11.79}], "agreement": {"margin": 0.05, "all methods": {"on_each_member's_sign": {"agree": 3, "disagree": 0}, "on_each_pair's_order": {"agree": 3, "disagree": 0}}, "r²SCAN against r²SCAN+rVV10": {"on_each_member's_sign": {"agree": 3, "disagree": 0}, "on_each_pair's_order": {"agree": 3, "disagree": 0}, "mean_difference": 0.0267, "mean_absolute_difference_as_percent_of_the_mean_size": 0.3, "mean_absolute_difference_in_changes_between_members_as_percent_of_their_mean_size": 3.2}, "PBEsol against r²SCAN+rVV10": {"on_each_member's_sign": {"agree": 3, "disagree": 0}, "on_each_pair's_order": {"agree": 3, "disagree": 0}, "mean_difference": 0.807, "mean_absolute_difference_as_percent_of_the_mean_size": 6.5, "mean_absolute_difference_in_changes_between_members_as_percent_of_their_mean_size": 9.7}, "LDA against r²SCAN+rVV10": {"on_each_member's_sign": {"agree": 3, "disagree": 0}, "on_each_pair's_order": {"agree": 3, "disagree": 0}, "mean_difference": 0.58, "mean_absolute_difference_as_percent_of_the_mean_size": 4.6, "mean_absolute_difference_in_changes_between_members_as_percent_of_their_mean_size": 8.6}}}, {"quantity": "the wurtzite phase's e33, in C/m²", "methods_and_checks": ["DFT, for one domain at 0 K, from structures that the learned potential PET-MAD proposed. Each functional has its own relaxations. Against measurements, the constants e of stress-free cells in r²SCAN+rVV10 had errors of −13 to +24% (14 values) in AlN and its alloys."], "members": [{"member": "Hf", "r²SCAN+rVV10": 1.87, "r²SCAN": 1.75, "PBEsol": 1.97, "LDA": 2.13}, {"member": "Zr", "r²SCAN+rVV10": 1.86, "r²SCAN": 1.75, "PBEsol": 1.97, "LDA": 2.14}, {"member": "Si", "r²SCAN+rVV10": 1.43, "r²SCAN": 1.35, "PBEsol": 1.48, "LDA": 1.58}], "agreement": {"margin": 0.015, "all methods": {"on_each_member's_sign": {"agree": 3, "disagree": 0}, "on_each_pair's_order": {"agree": 2, "disagree": 0, "too_close_to_tell": 1}}, "r²SCAN against r²SCAN+rVV10": {"on_each_member's_sign": {"agree": 3, "disagree": 0}, "on_each_pair's_order": {"agree": 2, "disagree": 0, "too_close_to_tell": 1}, "mean_difference": -0.103, "mean_absolute_difference_as_percent_of_the_mean_size": 6.0, "mean_absolute_difference_in_changes_between_members_as_percent_of_their_mean_size": 9.1}, "PBEsol against r²SCAN+rVV10": {"on_each_member's_sign": {"agree": 3, "disagree": 0}, "on_each_pair's_order": {"agree": 2, "disagree": 0, "too_close_to_tell": 1}, "mean_difference": 0.0867, "mean_absolute_difference_as_percent_of_the_mean_size": 5.0, "mean_absolute_difference_in_changes_between_members_as_percent_of_their_mean_size": 13.6}, "LDA against r²SCAN+rVV10": {"on_each_member's_sign": {"agree": 3, "disagree": 0}, "on_each_pair's_order": {"agree": 2, "disagree": 0, "too_close_to_tell": 1}, "mean_difference": 0.23, "mean_absolute_difference_as_percent_of_the_mean_size": 13.4, "mean_absolute_difference_in_changes_between_members_as_percent_of_their_mean_size": 29.5}}}, {"quantity": "the wurtzite phase's d33 with its plane clamped, in pm/V", "methods_and_checks": ["DFT, for one domain at 0 K, from structures that the learned potential PET-MAD proposed. Each functional has its own relaxations. Against measurements, the constants d of stress-free cells in r²SCAN+rVV10 had errors of −22 to +28% (9 values) in AlN and its alloys."], "members": [{"member": "Hf", "r²SCAN+rVV10": 6.93, "r²SCAN": 6.44, "PBEsol": 8.02, "LDA": 8.53}, {"member": "Zr", "r²SCAN+rVV10": 6.94, "r²SCAN": 6.46, "PBEsol": 8.08, "LDA": 8.59}, {"member": "Si", "r²SCAN+rVV10": 4.55, "r²SCAN": 4.28, "PBEsol": 5.09, "LDA": 5.26}], "agreement": {"margin": 0.05, "all methods": {"on_each_member's_sign": {"agree": 3, "disagree": 0}, "on_each_pair's_order": {"agree": 2, "disagree": 0, "too_close_to_tell": 1}}, "r²SCAN against r²SCAN+rVV10": {"on_each_member's_sign": {"agree": 3, "disagree": 0}, "on_each_pair's_order": {"agree": 2, "disagree": 0, "too_close_to_tell": 1}, "mean_difference": -0.413, "mean_absolute_difference_as_percent_of_the_mean_size": 6.7, "mean_absolute_difference_in_changes_between_members_as_percent_of_their_mean_size": 9.2}, "PBEsol against r²SCAN+rVV10": {"on_each_member's_sign": {"agree": 3, "disagree": 0}, "on_each_pair's_order": {"agree": 2, "disagree": 0, "too_close_to_tell": 1}, "mean_difference": 0.923, "mean_absolute_difference_as_percent_of_the_mean_size": 15.0, "mean_absolute_difference_in_changes_between_members_as_percent_of_their_mean_size": 25.1}, "LDA against r²SCAN+rVV10": {"on_each_member's_sign": {"agree": 3, "disagree": 0}, "on_each_pair's_order": {"agree": 2, "disagree": 0, "too_close_to_tell": 1}, "mean_difference": 1.32, "mean_absolute_difference_as_percent_of_the_mean_size": 21.5, "mean_absolute_difference_in_changes_between_members_as_percent_of_their_mean_size": 39.3}}}, {"quantity": "the wurtzite phase's thickness coupling kt², in %", "methods_and_checks": ["DFT, for one domain at 0 K, from structures that the learned potential PET-MAD proposed. Each functional has its own relaxations. Against measurements, the coupling of stress-free cells in r²SCAN+rVV10 had errors of −4 to +94% (7 values) in AlN and its alloys."], "members": [{"member": "Hf", "r²SCAN+rVV10": 10.1, "r²SCAN": 8.9, "PBEsol": 11.4, "LDA": 13.1}, {"member": "Zr", "r²SCAN+rVV10": 10.0, "r²SCAN": 8.8, "PBEsol": 11.4, "LDA": 13.1}, {"member": "Si", "r²SCAN+rVV10": 6.1, "r²SCAN": 5.5, "PBEsol": 6.6, "LDA": 7.4}], "agreement": {"margin": 0.15, "all methods": {"on_each_member's_sign": {"agree": 3, "disagree": 0}, "on_each_pair's_order": {"agree": 2, "disagree": 0, "too_close_to_tell": 1}}, "r²SCAN against r²SCAN+rVV10": {"on_each_member's_sign": {"agree": 3, "disagree": 0}, "on_each_pair's_order": {"agree": 2, "disagree": 0, "too_close_to_tell": 1}, "mean_difference": -1.0, "mean_absolute_difference_as_percent_of_the_mean_size": 11.5, "mean_absolute_difference_in_changes_between_members_as_percent_of_their_mean_size": 15.0}, "PBEsol against r²SCAN+rVV10": {"on_each_member's_sign": {"agree": 3, "disagree": 0}, "on_each_pair's_order": {"agree": 2, "disagree": 0, "too_close_to_tell": 1}, "mean_difference": 1.07, "mean_absolute_difference_as_percent_of_the_mean_size": 12.2, "mean_absolute_difference_in_changes_between_members_as_percent_of_their_mean_size": 22.5}, "LDA against r²SCAN+rVV10": {"on_each_member's_sign": {"agree": 3, "disagree": 0}, "on_each_pair's_order": {"agree": 2, "disagree": 0, "too_close_to_tell": 1}, "mean_difference": 2.47, "mean_absolute_difference_as_percent_of_the_mean_size": 28.2, "mean_absolute_difference_in_changes_between_members_as_percent_of_their_mean_size": 45.0}}}, {"quantity": "the wurtzite phase's C33, in GPa", "methods_and_checks": ["DFT, for one domain at 0 K, from structures that the learned potential PET-MAD proposed. Each functional has its own relaxations. Against measurements, the stiffness of stress-free cells in r²SCAN+rVV10 had errors of −16 to +14% (19 values) in AlN and its alloys."], "members": [{"member": "Hf", "r²SCAN+rVV10": 270.0, "r²SCAN": 272.0, "PBEsol": 245.0, "LDA": 250.0}, {"member": "Zr", "r²SCAN+rVV10": 269.0, "r²SCAN": 271.0, "PBEsol": 244.0, "LDA": 249.0}, {"member": "Si", "r²SCAN+rVV10": 315.0, "r²SCAN": 316.0, "PBEsol": 291.0, "LDA": 301.0}], "agreement": {"margin": 1.5, "all methods": {"on_each_member's_sign": {"agree": 3, "disagree": 0}, "on_each_pair's_order": {"agree": 2, "disagree": 0, "too_close_to_tell": 1}}, "r²SCAN against r²SCAN+rVV10": {"on_each_member's_sign": {"agree": 3, "disagree": 0}, "on_each_pair's_order": {"agree": 2, "disagree": 0, "too_close_to_tell": 1}, "mean_difference": 1.67, "mean_absolute_difference_as_percent_of_the_mean_size": 0.6, "mean_absolute_difference_in_changes_between_members_as_percent_of_their_mean_size": 2.2}, "PBEsol against r²SCAN+rVV10": {"on_each_member's_sign": {"agree": 3, "disagree": 0}, "on_each_pair's_order": {"agree": 2, "disagree": 0, "too_close_to_tell": 1}, "mean_difference": -24.7, "mean_absolute_difference_as_percent_of_the_mean_size": 8.7, "mean_absolute_difference_in_changes_between_members_as_percent_of_their_mean_size": 2.2}, "LDA against r²SCAN+rVV10": {"on_each_member's_sign": {"agree": 3, "disagree": 0}, "on_each_pair's_order": {"agree": 2, "disagree": 0, "too_close_to_tell": 1}, "mean_difference": -18.0, "mean_absolute_difference_as_percent_of_the_mean_size": 6.3, "mean_absolute_difference_in_changes_between_members_as_percent_of_their_mean_size": 13.0}}}]}